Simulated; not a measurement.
{"formula": "Pb4CmF11", "space_group": "R3m", "property": "relaxed structure and formation energy", "method": {"name": "r²SCAN", "program": "dft", "known_error": "On compounds of Pa to Cm in our tests, with or without rVV10, it missed over 50 measured formation enthalpies by 0.07 to 0.08 eV per atom and 147 volumes by 2.2% on average."}, "notes": ["DFT took every step of the relaxation. No distortion of lower symmetry was looked for, except any that an order of spins or orbitals brings, so the crystal may be unstable against one.", "The values with spin–orbit coupling rest on a further run, with no atom moved and the spins started along c. All the others leave it out. With Pa to Cm we haven't tested the coupling's effect on the formation energy against measurement, and it can differ much between functionals and between programs.", "The hull is built from a list of measured and predicted phases of these elements, in the same method. Most of those were relaxed by a learned potential and then loosely by DFT, which in a few left the potential's cell as it was.", "In our tests the cohesive energies of Th to Cm missed by up to 1 eV per atom.", "Without spin–orbit coupling, which lowers free atoms of Tl, Pb, Bi and Po, the cohesive energy is too high.", "The density takes Cm's mass number as 247.", "A label such as Pb1 counts that element's sites, in the structure's order.", "The formation energy is relative to fcc Pb, antiferromagnetic distorted double hcp Cm and F₂ molecules.", "Nearly all the compounds of Cm from which the hull is built are copies of like elements' compounds, so a missing competing phase is likelier than usual.", "Curium has no stable isotope, so this crystal is radioactive.", "Without spin–orbit coupling, the gap in r²SCAN of a halide of Tl or Pb is typically about 10% too narrow.", "With spin–orbit coupling a gap in r²SCAN is usually too narrow, so it needn't be nearer the real one than the gap without.", "r²SCAN can choose the wrong magnetic order, or give one to a crystal that really has none."], "caution": "Some of these results are doubtful; see the notes after them.", "structure": {"cell": {"a": 4.12, "c": 51.777}, "sites": [["Pb", "3a", 0, 0, 0], ["Pb", "3a", 0, 0, 0.1981], ["Pb", "3a", 0, 0, 0.4002], ["Pb", "3a", 0, 0, 0.5994], ["Cm", "3a", 0, 0, 0.7964], ["F", "3a", 0, 0, 0.0484], ["F", "3a", 0, 0, 0.1058], ["F", "3a", 0, 0, 0.1523], ["F", "3a", 0, 0, 0.2494], ["F", "3a", 0, 0, 0.3516], ["F", "3a", 0, 0, 0.4621], ["F", "3a", 0, 0, 0.5479], ["F", "3a", 0, 0, 0.6494], ["F", "3a", 0, 0, 0.7499], ["F", "3a", 0, 0, 0.844], ["F", "3a", 0, 0, 0.9499]], "relaxed_in": "r²SCAN", "before_relaxation": {"source": "a guess, made by putting other elements into another crystal's structure, with its cell estimated from like compounds, by learned potentials and a fit to DFT's volumes", "space_group": "Cm", "cell": {"a": 7.05, "b": 4.173, "c": 17.432, "beta": 97.52}, "sites": [["Pb", "2a", 0, 0, 0], ["Pb", "2a", 0.1624, 0, 0.6057], ["Pb", "2a", 0.3899, 0, 0.2038], ["Pb", "2a", 0.7696, 0, 0.4055], ["Cm", "2a", 0.6028, 0, 0.7961], ["F", "2a", 0.0393, 0, 0.1541], ["F", "2a", 0.1213, 0, 0.4601], ["F", "2a", 0.2602, 0, 0.7929], ["F", "2a", 0.3521, 0, 0.0506], ["F", "2a", 0.4194, 0, 0.3546], ["F", "2a", 0.5245, 0, 0.6574], ["F", "2a", 0.6456, 0, 0.9384], ["F", "2a", 0.7386, 0, 0.2557], ["F", "2a", 0.8161, 0, 0.5509], ["F", "2a", 0.8852, 0, 0.7245], ["F", "2a", 0.9545, 0, 0.8634]]}}, "values": {"formation_energy_eV_per_atom": -2.953, "energy_above_hull_meV_per_atom": 33, "cohesive_energy_eV_per_atom": 4.5, "band_gap_eV": 4.74, "gap_is_direct": false, "least_direct_gap_eV": 4.87, "density_g_per_cm3": 8.41, "volume_Å3_per_atom": 15.86, "magnetic_order": "ferromagnetic", "kind_of_order_is_decided_in_this_method": false, "net_moment_μB_per_formula_unit": 7.0, "formation_energy_with_spin_orbit_eV_per_atom": -2.848, "band_gap_with_spin_orbit_eV": 3.57, "dimensions_of_bonding": 3, "is_polar": true, "nearest_neighbours_Å": {"Pb–F": 2.37, "Cm–F": 2.38, "F–F": 2.41}, "neighbours": {"Pb1, Pb2 and Pb4": "8 F at 2.37 to 2.67 Å [PbF₈ cube]", "Pb3": "7 F (1 at 2.52, 3 at 2.53 and 3 at 2.56 Å)", "Cm": "11 F at 2.38 to 2.68 Å", "F1, F4, F5, F7, F8 and F11": "4 Pb at 2.50 to 2.67 Å", "F2": "1 F at 2.41 Å and 3 Cm at 2.68 Å", "F3": "1 Pb at 2.37 Å and 3 Cm at 2.65 Å", "F6": "3 Cm at 2.38 Å", "F9 and F10": "1 Cm at 2.41 to 2.46 Å and 3 Pb at 2.53 to 2.61 Å"}, "lowest_mixture_of_other_formulas": [{"formula": "PbF2", "space_group": "Fm-3m", "share_of_atoms": 0.75, "formation_energy_eV_per_atom": -2.557, "structure_is_from": "the Materials Project"}, {"formula": "CmF3", "space_group": "Pnma", "share_of_atoms": 0.25, "formation_energy_eV_per_atom": -4.27, "structure_is_by_analogy": true}], "energy_above_that_mixture_meV_per_atom": 33}, "notes_on_the_results": {"notes": ["The lowest orders that were compared lie within 1 meV per magnetic atom of each other, so in this method the crystal would order only below about 10 K, if at all, unless other pairs of spins couple more strongly.", "The crystal's relaxation began in space group Cm with 16 atoms in the primitive cell, and ended within 0.03 Å of the higher symmetry of space group R3m.", "Through their 8 F, Pb1 and Pb4 each share edges with 12 Pb. Through its 8 F, Pb2 shares edges with 9 Pb and 3 Cm. Through its 7 F, Pb3 shares edges with 9 Pb, and corners with 3 Cm. Through its 11 F, Cm shares faces with 6 Cm, edges with 3 Pb, and corners with 3 Pb.", "Another structure of this formula, one built by analogy with a form of Pb₄NdF₁₁, in space group Cm, is level with the crystal, and has nearly the same volume.", "The magnetic order is undecided, since the lowest states are too close to rank with confidence.", "The band gap runs from the top of the valence bands at a point near k = (0.33, 0.33, 0.5) in the majority spin to the bottom of the conduction bands at the zone-boundary point k = (0, 0.5, 1) in the other. The least direct gap within one spin lies at the zone-boundary point k = (0.5, 0, 0.5). Here k is in the reciprocal axes of the conventional cell."]}, "run_times": {"relaxation_and_ground_state": ["r²SCAN single point, 6 runs (16 atoms, spin-polarised): from 68 s (25 k-points, light settings) to 2.1 min (48 k-points) on 4 vCPUs (Intel Xeon), summing to 9.6 min.", "r²SCAN single point, 4 runs (spin-polarised, light settings): from 21 s (32 atoms, 25 k-points) to 3.0 min (64 atoms, 16 k-points) on 16 vCPUs (Intel Xeon), summing to 4.5 min.", "r²SCAN relaxation, 6 runs (spin-polarised): from 85 s (16 atoms, 48 k-points, 4 steps) to 15 min (32 atoms, 35 k-points, 21 steps) on 16 vCPUs (Intel Xeon), summing to 30 min.", "r²SCAN single point with band energies, 3 runs (16 atoms, 162 k-points, spin-polarised): from 61 s (bands at 15 k-points) to 1.7 min (bands at 48 k-points) on 16 vCPUs (Intel Xeon), summing to 4.0 min.", "r²SCAN single point with band energies (16 atoms, 25 k-points, bands at 18 k-points, spin-polarised): 2.4 min on 4 vCPUs (Intel Xeon).", "r²SCAN+SOC single point with band energies, 2 runs (16 atoms, 25 k-points): 2.8 min (bands at 18 k-points) and 14 min (with a search for the band edges over many further k-points) on 16 vCPUs (Intel Xeon).", "Together these used 16 vCPU-hours."]}}